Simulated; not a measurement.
{"formula": "Nb5PdAu4", "space_group": "P4/mmm", "property": "Mössbauer parameters", "of": {"nucleus": "197Au"}, "method": {"name": "r²SCAN", "program": "dft", "known_error": "Those of linear gold(I) were 11 to 38% too small, and those of square-planar gold(III) up to 1.9 mm/s off, most of all where the measured one is near zero."}, "notes": ["Spin–orbit coupling is left out, which can move the gradients at and beside Au. In our tests it moved some heavy elements' by next to nothing, and Bi's in Bi₂Se₃ by over half.", "The line was fitted to shifts from −1.47 to +2.45 mm/s, so one outside that range may be further off."], "values": {"sites": {"Au1": {"isomer_shift_mm_per_s": null, "quadrupole_splitting_mm_per_s": -1.82, "Vzz_1e21_V_per_m2": -17.1, "asymmetry": 0, "Vzz_axis": "along c"}, "Au2": {"isomer_shift_mm_per_s": null, "quadrupole_splitting_mm_per_s": -1.84, "Vzz_1e21_V_per_m2": -17.4, "asymmetry": 0, "Vzz_axis": "along c"}}}, "structure": {"cell": {"a": 2.854, "c": 20.997}, "sites": [["Nb", "1a", 0, 0, 0], ["Nb", "2g", 0, 0, 0.2019], ["Nb", "2g", 0, 0, 0.4042], ["Pd", "1d", 0.5, 0.5, 0.5], ["Au", "2h", 0.5, 0.5, 0.101], ["Au", "2h", 0.5, 0.5, 0.3027]], "relaxed_in": "r²SCAN", "starting_structure": "a calculated one from the Alexandria database"}, "ground_state": {"method": "r²SCAN", "program": "dft", "energy_above_hull_meV_per_atom": 68, "magnetic_order": "none"}, "notes_on_the_results": {"notes": ["The parameters are for atoms at rest. Velocities are for the γ ray of 77.3 keV. The splitting has the sign of eQVzz, for the ground level's tabulated quadrupole moment Q of +547 mb (Stone, IAEA, INDC(NDS)-0833, 2021). A site's number counts its element's sites in the structure's order.", "At Au1 the isomer shift comes out as +3.73 mm/s.", "At Au2 the isomer shift comes out as +3.71 mm/s.", "By Löwdin's projections in the DFT code, Au1's d orbitals hold 9.53 electrons, and dxy + dx²−y² − (dxz + dyz)/2 − dz² is +0.06, with z along the axis of Vzz; Au2's d orbitals hold 9.53 electrons, and dxy + dx²−y² − (dxz + dyz)/2 − dz² is +0.06, with z along the axis of Vzz. These counts move charge from anions to cations, so they compare only between sites with like neighbours, and to about 0.03 electron. A positive imbalance makes Vzz more positive, but uneven p orbitals, which aren't counted, often outweigh it.", "The isomer shift is against a source in Pt, from the density at the nucleus by a straight line that is fitted to the measured shifts of 12 sites. It misses those by nearly a fifth of their range, so the shift isn't given as a value."]}, "run_times": {"this_property": ["r²SCAN single point with electric field gradients (10 atoms, 2,400 k-points): 2.6 min on 4 vCPUs (Intel Xeon).", "r²SCAN single point with electric field gradients on a coarser k-mesh as a check (10 atoms, 1,024 k-points): 61 s on 4 vCPUs (Intel Xeon).", "r²SCAN single point (10 atoms, 576 k-points): 42 s on 4 vCPUs (Intel Xeon).", "Together these used 17 vCPU-minutes."]}}